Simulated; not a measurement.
{"formula": "La7Co2In2", "space_group": "Cmmm", "property": "magnetic ground state among collinear orders", "method": {"name": "r²SCAN", "program": "dft", "known_error": "On metals of V to Ni other than oxides and halides in our tests, it told rightly whether a magnet has a net moment or is an antiferromagnet in 82 of 96, made strong magnets' net moments 14% too large on average, and gave moments to 13 of 22 that have no magnetic order. Its competing phases and elements may have used any of our builds. Put on one zero, their energies agreed within 0.13 meV per atom in nine of ten, but about one magnetic run in fifty ended in another state."}, "notes": ["r²SCAN puts the magnetic metals Cr, Fe and Co too low in energy beside many of their compounds, so one that has been made can seem unstable, most of all where that element is among its competing phases."], "structure": {"cell": {"a": 8.168, "b": 11.691, "c": 7.202}, "sites": [["La", "2a", 0, 0, 0], ["La", "4l", 0, 0.5, 0.2261], ["La", "8m", 0.25, 0.25, 0.2401], ["Co", "4i", 0, 0.2846, 0], ["In", "4h", 0.1716, 0, 0.5]], "relaxed_in": "r²SCAN", "starting_structure": "a calculated one from the Alexandria database"}, "values": {"magnetic_order": "none", "kind_of_order_is_decided_in_this_method": true, "net_moment_μB_per_formula_unit": 0.0}, "ground_state": {"method": "r²SCAN", "program": "dft", "energy_above_hull_meV_per_atom": 119}, "notes_on_the_results": {"notes": ["No lower state came from starting with parallel or opposed spins."]}}